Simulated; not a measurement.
{"what": "The least recoil energy that knocks SiHCl off a surface, as in sputtering and in the ion step of plasma atomic layer etching", "surface": "bare Si(100), with buckled dimers (p(2×2)), then modified (added HCl: 6 in the cell, or 5.1 per nm²)", "kick": "It's given to the group SiHCl, led by its Si, along the outward normal. All its atoms get the same velocity, whereas a real collision usually hits one. Of a recoil of the Si alone, only 44% would be the motion of the group as a whole, so its threshold could be quite different.", "series": "Other records change the material, its ending, the modifier, its coverage, the kicked atoms or the angle.", "method": "Born–Oppenheimer molecular dynamics in plane-wave PAW DFT, with r²SCAN in VASP, a cutoff of 400 eV and no dipole correction. It has a shifted 2×2 mesh, Gaussian smearing of 0.08 eV, whose free energy it follows, and the PAW files Cl, H and Si.", "search": "The kicked atoms are given one common velocity, and the rest start still, at 0 K. Velocity Verlet moves them on VASP's forces, with no thermostat and a time step that keeps each move under about 0.1 Å. As bonds stretch, the electrons are solved again from spin-polarised starts, and a lower state is taken. A trial near the threshold then goes back to about where that state became the lower. The energy that it still gains is added to the outward motion of the kicked atoms and their ligands. A trial ends once the leading atom has turned back, or has come clear, with whatever it carries, by 2.5 Å more than the covalent radii's sum and at least 4 Å, or by 0.8 Å less once it's over the whole slab and pulled by under 0.2 eV/Å. One that does neither in 1.6 ps or 700 steps, or that nears the slab's next image, counts as not leaving. One that is clear counts as leaving if it has energy to spare. That is its kinetic energy along the normal, less the binding that remains and the numerical drift of the total energy, of which a hot molecule, or one with atoms that weren't kicked, is charged only its rise's share. The binding comes from the slab and the fragment calculated apart, each neutral and as it stands. Kicks are tried until one that takes it off and one that doesn't lie within 6%. That assumes that a stronger kick never does less, which can fail where the atom runs into others or can take them with it. Where that seemed likely, a weaker kick was tried too.", "limits": "This is one site and one direction, and counts only the first flight. What leaves is taken to be neutral, and the electrons stay in their lowest state that was found. Their total spin is free to change, which a real flight may be too quick for, and would then cost more. There are no vibrations, which would spread the threshold, and no spin–orbit coupling, which would lower it for a heavy open-shell atom. It isn't the ion energy at which sputtering begins, since an ion passes on only part of its energy, and that has to be turned outwards.", "check_against_measurements": "Three thresholds in r²SCAN were checked against electron-beam damage. A threshold's largest part is the energy to free an atom, which was checked by 24 elements' cohesive energies, without zero-point or spin–orbit terms. In r²SCAN those are a mean of 0.36 eV (6%) off, and the differences between elements 0.51 eV (25%), of which 94% have the right sign. The three thresholds meet the marks that were set beforehand, but those differences miss theirs, of 20%, so a comparison between elemental solids is rough. Si's own cohesive energy is 4.67 eV, 0.2% over its sublimation enthalpy at 298 K (CODATA, 1989). Its bonds to other elements weren't checked.", "slab": "Cl₆H₂₂Si₅₆, over 118 Å². The slab was cut from the bulk crystal, with 7 atomic layers and an H-capped back. The lowest 2 layers and their H are held. Of the surface before its modification: The p(2×2) buckling stands in for the real face's closely related c(4×2). The modified layer is the lowest, in r²SCAN+rVV10 in our DFT code, of those that learned potentials proposed after 10,614 trial structures. A plasma leaves a layer that is less ordered, and often thicker. Its lattice is r²SCAN+rVV10's, from our DFT code. Its free atoms were relaxed in r²SCAN in VASP, to a largest force of 0.02 eV/Å.", "threshold_in_r²SCAN": {"eV": 5.89, "between_eV": [5.731, 6.046], "found": "as the middle of those two kicks, to within 2.7%", "the_Si_leaves_just_above_it_as": "SiHCl", "ratio_to_the_frozen_removal_energy": 1.36}, "the_kicked_atoms": {"about": "In r²SCAN, before the kick. Bonds are judged by distance, up to 1.25 times the covalent radii's sum, but none is counted between a compound's cations, and only one for an H on a non-metal. Bader's charges scatter by about 0.1 e between like atoms, and divide a bond between the host's own atoms unreliably.", "kicked_mass_Da": 64.5, "depth_of_the_Si_under_the_highest_atom_Å": 1.93, "bonds_to_the_rest_Å": {"Si–Si": [2.35, 2.35]}, "bonds_within_the_group_Å": {"Si–H": [1.48], "Si–Cl": [2.06]}, "Bader_charges_e": {"the_kicked_Si": 1.31, "the_whole_group": -0.04, "mean_of_the_atoms_that_hold_it": {"Si": -0.03}}, "the_slab's_gap_on_these_k_points_eV": 1.68}, "frozen_removal_energy": {"about": "The energy to take the kicked atoms far away with every atom frozen, theirs and the slab's, as single points on the r²SCAN structure. The slab and the free atoms are each neutral, and each the lowest that a few starting spins led to. The other methods start from r²SCAN's electronic states, and only rVV10 has long-range dispersion. Nothing relaxes, so it's more than a desorption energy.", "eV": {"r²SCAN": 4.34, "r²SCAN+rVV10": 4.63, "PBEsol": 4.3, "RPBE": 3.49, "HSE06": 4.27}, "the_methods": "agree that it costs energy", "spread_eV": 1.15, "spread_%_of_r²SCAN's": 26.4, "moments_in_r²SCAN_μB": {"free SiHCl": 0, "the slab that is left": 0.0}}, "trials_in_r²SCAN": [{"kick_eV": 5.731, "outcome": "the Si turned back", "after_fs": 137, "steps_calculated": 77, "highest_rise_of_the_group's_centre_Å": 2.03, "gained_by_changes_of_spin_state_eV": 0.03, "drift_of_the_total_energy_%_of_the_kick": 0.4}, {"kick_eV": 6.046, "outcome": "SiHCl leaves", "after_fs": 294, "steps_calculated": 163, "highest_rise_of_the_group's_centre_Å": 3.52, "kinetic_energy_along_the_normal_eV": 0.13, "binding_that_remains_eV": 0.1, "spare_eV": 0.03, "gained_by_changes_of_spin_state_eV": 0.04, "drift_of_the_total_energy_%_of_the_kick": -0.2}, {"kick_eV": 6.379, "outcome": "SiHCl leaves", "after_fs": 217, "steps_calculated": 123, "highest_rise_of_the_group's_centre_Å": 3.89, "kinetic_energy_along_the_normal_eV": 0.47, "binding_that_remains_eV": 0.07, "spare_eV": 0.4, "gained_by_changes_of_spin_state_eV": 0.03, "drift_of_the_total_energy_%_of_the_kick": 0.3}], "the_slowest_flight_that_left": {"about": "In r²SCAN, after the kick of 6.046 eV. The rise, the kinetic energy and the pull are along the normal, for the centre of mass of the kicked atoms with any ligands that hung on them, less any that have broken away. Their moment is that within the PAW spheres, which hold only part of it.", "columns": ["fs", "rise_Å", "kinetic_energy_eV", "the_cell's_potential_energy_eV", "pull_back_eV_per_Å", "moment_μB"], "rows": [[13.68, 0.56, 5.06, 0.91, 2.99, 0.0], [26.87, 1.03, 3.48, 2.16, 3.56, 0.0], [44.47, 1.52, 1.76, 3.57, 3.47, 0.0], [75.27, 2.01, 0.39, 4.98, 1.62, 0.04], [138.68, 2.5, 0.16, 4.83, 0.06, 0.0], [217.17, 3.0, 0.15, 4.89, -0.12, 0.0], [291.97, 3.5, 0.14, 4.8, 0.1, 0.0]], "hardest_pull_eV_per_Å": 3.58, "at_a_rise_of_Å": 1.1, "as_SiHCl_comes_clear": {"angle_from_the_normal_deg": 9, "kinetic_energy_of_its_sideways_motion_eV": 0.0, "kinetic_energy_of_its_rotation_and_vibration_eV": 0.06, "kinetic_energy_of_the_slab_eV": 0.99, "largest_move_of_an_atom_of_the_slab_Å": 0.97}}, "tests_of_the_method": {"The frozen removal energy in r²SCAN on a Γ-centred 3×3 mesh": {"eV": 4.34, "difference_eV": 0.0, "difference_%": -0.1}}, "structure": {"about": "In Å, with atoms counted from 0.", "cell": [[10.872, 0.0, 0.0], [0.0, 10.872, 0.0], [0.0, 0.0, 24.9]], "symbols": ["Si", "Si", "Si", "Si", "Si", "Si", "Si", "Si", "Si", "Si", "Si", "Si", "Si", "Si", "Si", "Si", "H", "H", "H", "H", "H", "H", "H", "H", "H", "H", "H", "H", "H", "H", "H", "H", "Si", "Si", "Si", "Si", "Si", "Si", "Si", "Si", "Si", "Si", "Si", "Si", "Si", "Si", "Si", "Si", "Si", "Si", "Si", "Si", "Si", "Si", "Si", "Si", "Si", "Si", "Si", "Si", "Si", "Si", "Si", "Si", "Si", "Si", "Si", "Si", "Si", "Si", "Si", "Si", "H", "Cl", "H", "H", "Cl", "Cl", "H", "Cl", "Cl", "H", "Cl", "H"], "positions": [[5.436, 5.436, 2.928], [8.154, 8.154, 2.928], [5.436, 0.0, 2.928], [8.154, 2.718, 2.928], [0.0, 5.436, 2.928], [2.718, 8.154, 2.928], [0.0, 0.0, 2.928], [2.718, 2.718, 2.928], [9.513, 6.795, 4.287], [1.359, 9.513, 4.287], [9.513, 1.359, 4.287], [1.359, 4.077, 4.287], [4.077, 6.795, 4.287], [6.795, 9.513, 4.287], [4.077, 1.359, 4.287], [6.795, 4.077, 4.287], [4.622, 4.638, 2.007], [6.25, 6.233, 2.007], [7.356, 7.339, 2.007], [8.951, 8.968, 2.007], [4.644, 10.056, 2.0], [6.227, 0.815, 2.0], [7.338, 1.927, 2.0], [8.969, 3.509, 2.0], [0.791, 6.251, 2.0], [10.08, 4.62, 2.0], [3.533, 8.945, 2.0], [1.903, 7.362, 2.0], [0.814, 0.798, 2.007], [10.057, 10.074, 2.007], [1.92, 1.904, 2.007], [3.515, 3.532, 2.007], [8.157, 5.423, 5.643], [0.012, 8.151, 5.641], [8.15, 0.013, 5.643], [10.864, 2.736, 5.647], [2.703, 5.439, 5.645], [5.423, 8.157, 5.641], [2.732, 10.87, 5.645], [5.442, 2.7, 5.646], [1.355, 6.798, 7.029], [4.08, 9.51, 7.028], [1.384, 1.389, 6.969], [4.051, 4.048, 6.969], [6.774, 6.772, 6.967], [9.533, 9.537, 6.967], [6.798, 1.356, 7.039], [9.509, 4.08, 7.039], [-0.017, 5.459, 8.408], [2.718, 8.154, 8.4], [0.042, 0.039, 8.304], [2.718, 2.718, 8.378], [5.393, 5.398, 8.303], [8.154, 8.154, 8.258], [5.452, 10.849, 8.408], [8.153, 2.718, 8.418], [4.105, 6.764, 9.71], [6.857, 9.454, 9.726], [4.062, 1.34, 9.733], [6.756, 4.126, 9.733], [9.449, 6.854, 9.727], [1.33, 9.544, 9.71], [9.55, 1.311, 9.734], [1.374, 4.095, 9.734], [2.649, 5.535, 11.072], [5.923, 7.652, 10.924], [2.767, -0.079, 11.074], [5.681, 2.466, 11.005], [7.64, 5.951, 10.942], [10.382, 8.657, 10.924], [8.665, 10.358, 10.942], [-0.253, 2.978, 11.003], [6.757, 1.457, 11.174], [8.07, 5.53, 12.916], [3.679, -1.025, 11.764], [2.015, 0.698, 12.084], [5.109, 2.932, 12.927], [5.452, 8.049, 12.896], [-1.33, 3.988, 11.151], [8.236, 10.778, 12.917], [0.296, 2.536, 12.938], [3.37, 4.789, 12.126], [10.851, 8.268, 12.899], [1.718, 6.501, 11.708]], "held_atoms": [0, 1, 2, 3, 4, 5, 6, 7, 8, 9, 10, 11, 12, 13, 14, 15, 16, 17, 18, 19, 20, 21, 22, 23, 24, 25, 26, 27, 28, 29, 30, 31], "kicked_atoms": [67, 72, 76], "direction_of_the_kick": [0, 0, 1], "moves_of_over_0.2_Å_by_the_end_of_the_trial_at_6.046_eV": {"Si 43": [0.04, 0.07, -0.2], "Si 51": [0.16, 0.0, -0.18], "Si 58": [0.56, 0.54, -0.06], "Si 59": [-0.4, -0.37, 0.08], "Si 61": [0.12, 0.19, -0.01], "Si 64": [0.2, -0.37, -0.1], "Si 65": [-0.06, -0.06, -0.19], "Si 66": [0.35, 0.47, -0.22], "Si 67": [-0.94, 0.36, 3.54], "Si 68": [-0.15, -0.15, -0.15], "H 72": [-3.09, 2.44, 3.54], "Cl 73": [-0.18, -0.31, -0.17], "H 74": [0.26, 0.42, -0.16], "H 75": [0.28, 0.41, -0.24], "Cl 76": [0.23, -0.09, 3.5], "Cl 77": [-0.04, -0.18, -0.16], "Cl 79": [-0.16, 0.16, -0.08], "H 81": [0.48, -0.58, -0.61], "H 83": [0.46, -0.67, 0.41]}}, "run_times": ["r²SCAN relaxation in VASP (84 atoms): 362 s on 32 vCPUs (AMD EPYC).", "single point in VASP (r²SCAN), 6 runs (81 to 84 atoms): 222 to 758 s each on 32 vCPUs (AMD EPYC, Intel Xeon).", "single points of a free atom or molecule in VASP, in several spin states (r²SCAN), 3 runs (3 atoms): 35 to 38 s each on 16 vCPUs (AMD EPYC).", "a leg of a r²SCAN trajectory in VASP, 7 runs (84 atoms): 2,188 to 4,766 s each on 32 vCPUs (AMD EPYC, Intel Xeon).", "single points in VASP (r²SCAN, r²SCAN+rVV10, PBEsol, RPBE), 2 runs (81 to 84 atoms): 170 to 417 s each on 32 vCPUs (AMD EPYC).", "single points of a free atom or molecule in VASP, in several spin states (r²SCAN, r²SCAN+rVV10, PBEsol, RPBE) (3 atoms): 55 s on 16 vCPUs (AMD EPYC).", "r²SCAN single point in VASP, with Bader's charges by critic2 (84 atoms): 88 s on 32 vCPUs (AMD EPYC).", "single points in VASP (r²SCAN, HSE06), 2 runs (81 to 84 atoms): 894 to 1,525 s each on 32 vCPUs (AMD EPYC).", "single points of a free atom or molecule in VASP, in several spin states (r²SCAN, HSE06) (3 atoms): 57 s on 16 vCPUs (AMD EPYC)."]}